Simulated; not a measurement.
{"formula": "Sr2Zn2O2SeS", "space_group": "P3m1", "property": "effective masses", "method": {"name": "r²SCAN without spin–orbit coupling or phonons, as the bare bands' conductivity masses, averaged over each edge's carriers at 300 K", "program": "The DFT code and BoltzTraP2 26.3.1", "known_error": "In our tests against HSE06 with spin–orbit coupling, r²SCAN's mean masses were 8% off for the electrons of 12 semiconductors and 13% off for the holes of nine, which were mostly too light."}, "notes": ["A carrier's mass is the harmonic mean over directions.", "The distance to the next band is the least at one k-point, among the states within 0.1 eV of the edge.", "Values are capped at 50 mₑ. A heavier mass is only rough, and the interpolation's noise can make it far too light.", "The remaining notes are on the crystal's structure and ground state.", "The gap in r²SCAN is typically 20 to 30% too narrow, by our tests."], "structure": {"cell": {"a": 3.968, "c": 11.684}, "sites": [["Sr", "1a", 0, 0, 0], ["Sr", "1b", "1/3", "2/3", 0.4887], ["Zn", "1c", "2/3", "1/3", 0.2643], ["Zn", "1c", "2/3", "1/3", 0.7754], ["O", "1c", "2/3", "1/3", 0.4257], ["O", "1c", "2/3", "1/3", 0.9369], ["Se", "1a", 0, 0, 0.6931], ["S", "1b", "1/3", "2/3", 0.1945]], "relaxed_in": "r²SCAN", "starting_structure": "a calculated one from the Open Quantum Materials Database"}, "values": {"electron_mass_mₑ": 0.27, "electron_masses_by_direction_mₑ": {"in the ab plane": 0.22, "along c": 0.55}, "electron_density_of_states_mass_mₑ": 0.28, "effective_density_of_conduction_states_at_300_K_per_cm3": 3.8e+18, "conduction_bottom_at": "Γ", "distance_to_the_next_conduction_band_eV": 0.59, "hole_mass_mₑ": 0.98, "hole_masses_by_direction_mₑ": {"in the ab plane": 0.65, "along c": "over 50"}, "hole_density_of_states_mass_mₑ": 2.4, "effective_density_of_valence_states_at_300_K_per_cm3": 9.5e+19, "valence_top_at": "Γ", "distance_to_the_next_valence_band_eV": 0.0}, "ground_state": {"method": "r²SCAN", "program": "dft", "energy_above_hull_meV_per_atom": 3, "magnetic_order": "none"}, "notes_on_the_results": {"notes": ["Holes, whose edge lies at Γ: 0.65 mₑ in the ab plane and 74 along c, with a harmonic mean of 0.98. Their density-of-states mass, with all bands and valleys, is 2.43 mₑ. Two bands meet at the edge."]}, "run_times": {"this_property": ["r²SCAN single point with band energies, 4 runs (8 atoms, 72 k-points): from 13 s (bands at 54 k-points) to 23 s (bands at 100 k-points) on 4 vCPUs (AMD EPYC), summing to 69 s.", "r²SCAN single point with band energies, 2 runs (8 atoms, 72 k-points, bands at 320 k-points): 10 s each on 16 vCPUs (AMD EPYC).", "BoltzTraP2, band interpolation and Boltzmann transport (8 atoms, 4 bands, 262 irreducible k-points): 24 s on 4 vCPUs (Intel Xeon).", "Together these used 12 vCPU-minutes."]}}